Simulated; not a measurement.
{"formula": "W5Si3", "space_group": "I4/mcm", "property": "dilute substitutional solute", "of": {"solute": "C", "on_the_site_of": "Si"}, "method": {"name": "r²SCAN supercell, relaxed in a fixed cell and corrected for its strain", "program": "dft", "known_error": "In pure non-magnetic metals, plain r²SCAN missed 22 measured heats of solution by 0.13 eV on average and up to 0.5, 32 changes of volume by 0.6 Å³ and up to 3.8, with transition metals' the worst, and 18 bindings with a vacancy by 0.07 eV and up to 0.2, and all three heats at saturation were 0.3 to 0.7 eV too high; no compound was checked."}, "notes": ["One atom of C took the place of one of Si in a supercell of 48 atoms that repeats every 9.6 Å, and the atoms were relaxed in the fixed cell. Each of two unlike sites was calculated.", "An element's sites are numbered in the order in which the structure lists them.", "The values leave out spin–orbit coupling."], "structure": {"cell": {"a": 9.618, "c": 4.941}, "sites": [["W", "4b", 0, 0.5, 0.25], ["W", "16k", 0.0755, 0.2236, 0], ["Si", "4a", 0, 0, 0.25], ["Si", "8h", 0.1678, 0.6678, 0]], "relaxed_in": "r²SCAN", "starting_structure": "a calculated one from the Materials Project"}, "values": {"replaces": "Si", "site": ["Si", "8h", 0.1678, 0.6678, 0], "heat_of_solution_from_its_element_eV": 2.3, "chemical_potential_of_the_replaced_atom_for_that_heat_from_its_element_eV": -0.47, "heat_of_solution_at_saturation_eV": 2.65, "change_of_volume_Å3_per_solute_atom": -4.5}, "ground_state": {"method": "r²SCAN", "program": "dft", "energy_above_hull_meV_per_atom": 20, "magnetic_order": "none"}, "notes_on_the_results": {"notes": ["Its heat of solution on Si2 is 2.30 eV, counted from graphite (space group P6_3/mmc). By these energies the host lies above a mixture of other phases, and so can't grow in equilibrium. The conditions that those would set stand in for its growth, with a chemical potential, counted from the element at 0 K, of −0.47 eV for Si. The heat would be 2.59 eV on Si1. At saturation the heat on Si2 is 2.65 eV, with chemical potentials, counted from the elements at 0 K, of −0.35 eV for C and −0.47 eV for Si, in equilibrium with solid W₃Si₄ from Alexandria, solid W₂Si from OQMD and solid WC from the Materials Project. That heat depends on how stable solid W₃Si₄ and solid W₂Si really are, for which only a predicted structure was used. The higher the heat at saturation, the less dissolves there. The other elements' sites weren't calculated, and may be cheaper. The host lies 20 meV per atom above its competing phases of other formulas, and is taken as level with them for the chemical potentials, which is a convention: setting them by the host and some of those phases could move a heat by many times that much.", "With the C on Si2, relaxing moves the nearest atoms: 10 W by between 0.25 Å inwards and 0.06 Å outwards. The C ends 0.65 Å off the site, and as nearest neighbours has 7 W at 2.29 to 2.43 Å. By the cell's stress and the host's bulk modulus, each atom of C would shrink the crystal by 4.5 Å³, or 32% of a mean atom's volume. For the fixed cell's strain, 0.02 eV has been taken off its energy there. This state has no moments, and no run started with one on the solute.", "On Si1 the C would change the volume by −4.2 Å³, ends 0.64 Å off the site, and has 1 Si at 1.98 Å and 4 W at 2.22 Å.", "No site between the atoms was calculated, and C usually prefers one in a metal. Each cell was relaxed again after the C had been pushed 0.3 Å off its place, so that no symmetry could hold it. That lowered the cell's energy by 0.31 eV for the lone C on Si2 and 0.23 eV for the lone C on Si1, and the results above are for those forms. A lower form may still have been missed. Zero-point motion and the entropy of vibrations are left out."]}, "run_times": {"this_property": ["Choice of a supercell: 3 s on 16 vCPUs (AMD EPYC).", "r²SCAN single point, 9 runs: from 32 s (48 atoms, 3×3×3 k-mesh, spin-polarised) to 6.8 min (48 atoms, 200 k-points) on 16 vCPUs, summing to 17 min.", "r²SCAN single point, 2 runs (48 atoms, 3×3×3 k-mesh, spin-polarised): 8.5 to 10 min each on 4 vCPUs (Intel Xeon).", "r²SCAN relaxation in a fixed cell, 8 runs (48 atoms, 3×3×3 k-mesh): from 23 s (5 steps) to 7.2 min (4 steps) on 16 vCPUs, summing to 17 min.", "Together these used 10 vCPU-hours.", "Its runs, timed or not, include those on the perfect crystal, but not any shared ones behind its elements' energies and its competing phases."]}}